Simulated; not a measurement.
{"formula": "Fe2Pd2Pt5", "space_group": "C2/m", "property": "magnetocrystalline anisotropy and orbital moments", "method": {"name": "r²SCAN with spin–orbit coupling, in the projected form, by second variation, summed by tetrahedra", "program": "dft", "known_error": "On 20 ferromagnetic metals in our tests, given their measured structures and orders, it had the measured easy direction for 16 and the anisotropy constant within a factor of two for 10, but another order can reverse its sign. r²SCAN has no unique form for spins that can tilt. On 60 random magnets with small cells, in the DFT code but with smearing, older PAW data and coarser k-meshes, the spin–orbit part in its multicollinear form, which we trust less, differed from the projected form's by a median of 21%, and had the other sign for 6. In the projected form, second variation came within 10% of self-consistent runs for 56 of the 58 of those that had both."}, "notes": ["The anisotropy field is 2K/M, the magnetic hardness is √(K/μ₀M²), and the bound on the energy product is for a coercivity as large as that field.", "With so heavy an element, second variation can be a third off a self-consistent result.", "The anisotropy is for 0 K, and includes the dipolar energy. We haven't tested the orbital moments against measurements.", "An element's sites are numbered as they come in the structure.", "The remaining notes are on the crystal's structure and ground state.", "r²SCAN puts the magnetic metals Cr, Fe and Co too low in energy beside many of their compounds, so one that has been made can seem unstable, most of all where that element is among its competing phases.", "r²SCAN can give a metal moments that are too large, or that the real one lacks, and can choose the wrong order."], "structure": {"cell": {"a": 4.733, "b": 8.311, "c": 6.888, "beta": 102.38}, "sites": [["Fe", "4i", 0.2353, 0, 0.6673], ["Pd", "4g", 0, 0.3362, 0], ["Pt", "2a", 0, 0, 0], ["Pt", "8j", 0.2323, 0.3374, 0.6623]], "relaxed_in": "r²SCAN", "starting_structure": "a calculated one from the Alexandria database"}, "values": {"anisotropy_constant_MJ_per_m3": 0.57, "anisotropy_energy_meV_per_magnetic_atom": 0.24, "easy_axis": "[1 0 −0.23]", "hard_axis": "b", "direction_is_clear_of_the_k_point_error": true, "anisotropy_field_T": 1.8, "magnetic_hardness_parameter": 1.06, "bound_on_the_energy_product_kJ_per_m3": 126, "spin_magnetisation_T": 0.8, "orbital_moments_μB": {"spins along [1 0 −0.23]": {"Fe": 0.068, "Pd": 0.012, "Pt1": 0.105, "Pt2": 0.068}, "spins along [304]": {"Fe": 0.047, "Pd": 0.002, "Pt1": 0.148, "Pt2": 0.073}}}, "ground_state": {"method": "r²SCAN", "program": "dft", "energy_above_hull_meV_per_atom": 59, "magnetic_order": "ferromagnetic"}, "notes_on_the_results": {"notes": ["Spin–orbit coupling is added to the collinear state by second variation. In r²SCAN the spin moments within atomic spheres are Fe 3.47, Pd 0.32, Pt1 0.40, Pt2 0.35 μB. The magnetic atoms are taken to be those of Fe.", "The easiest direction is [1 0 −0.23]. Spins along [304] cost 0.236 meV per magnetic atom more, and along b, the hardest, 0.714. The barrier between the first two is K = 0.57 MJ/m³, to within about 0.15 from the k-points and how they are summed.", "In meV per magnetic atom, the energy along [304] less that along [1 0 −0.23] is made of +0.342 from spin–orbit coupling in second variation with smearing, −0.098 from removing the smearing and −0.008 from the dipolar fields between the atoms (without a sample's shape). Half the change in each element's spin–orbit energy is Fe −0.177, Pd −0.028, Pt +0.631. That splits what two elements cause together equally between them, and would add up to the first part if second order were exact.", "Orbital moments are means over a site's atoms, projected on orthogonalised (Löwdin) atomic orbitals, in second variation, and positive where parallel to the atom's spin.", "The dipolar part is summed over the spin density of the run without spin–orbit coupling. It leaves out each atom's field on itself, taking an atom to be all the points that lie nearest to it.", "In its projected form, r²SCAN sees the spin density only along the direction that is being tested, so a tilt of the spins away from that direction has no exchange field.", "By the DFT code's own check, second variation's spin–orbit part may be off even in sign, through terms of higher order in the coupling or too coarse a k-mesh.", "The finest k-mesh has 8,640 points. The directions' energies are summed on it by tetrahedra, which have no smearing but converge more slowly with the k-mesh. The density, the spin and orbital moments and the elements' shares have a Gaussian smearing of 0.1 eV. The PAW data and the cutoff, of 627 eV, are the defaults of the DFT code."]}, "run_times": {"this_property": ["r²SCAN single point (9 atoms, 320 k-points, spin-polarised): 29 s on 8 vCPUs (Intel Xeon).", "NumPy and SciPy, dipolar sum over the spin density: 3 s on 8 vCPUs (Intel Xeon).", "r²SCAN single point with force-theorem magnetic anisotropy, continued from the converged state, 2 runs (9 atoms, 320 k-points, spin-polarised): 4.9 min (2,560-point k-mesh for the non-self-consistent bands) and 15 min (8,640-point k-mesh for the non-self-consistent bands) on 8 vCPUs (Intel Xeon).", "Together these used 2.7 vCPU-hours."]}}